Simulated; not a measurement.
{"formula": "C8H24MnN2Se10Sn4", "space_group": "I-4", "property": "magnetocrystalline anisotropy and orbital moments", "method": {"name": "r²SCAN with spin–orbit coupling, in the projected form, by second variation", "program": "dft", "known_error": "On insulators with first-row d³ or high-spin d⁵ ions in our tests, it missed the measured anisotropy by up to 0.35 meV per magnetic atom. On eight of those in the DFT code, second variation missed by up to 0.13 meV, which was half of that crystal's measured value, and gave the wrong sign for one with a tiny anisotropy. r²SCAN has no unique form for spins that can tilt. On 60 random magnets with small cells, in the DFT code but with older PAW data and coarser k-meshes, the spin–orbit part in its multicollinear form, which we trust less, differed from the projected form's by a median of 21%, and had the other sign for 6. In the projected form, second variation came within 10% of self-consistent runs for 56 of the 58 of those that had both."}, "notes": ["The anisotropy is for 0 K, and includes the dipolar energy. We haven't tested the orbital moments against measurements.", "The remaining notes are on the crystal's structure and ground state.", "Without a U, the gap in r²SCAN+rVV10 of a compound with moments on an open d shell can be several times too narrow.", "r²SCAN+rVV10 can choose the wrong magnetic order, or give one to a crystal that really has none."], "values": {"anisotropy_constant_MJ_per_m3": -0.027, "anisotropy_energy_meV_per_magnetic_atom": -0.13, "easy_plane_at_right_angles_to": "c", "direction_is_clear_of_the_known_error": false, "orbital_moments_μB": {"spins along c": {"Mn": 0.013}, "spins along [0.70 1 0]": {"Mn": 0.012}}}, "structure": {"cell": {"a": 9.835, "c": 15.335}, "sites": [["N", "2a", 0, 0, 0], ["N", "2c", 0, 0.5, 0.25], ["H", "8g", 0.0284, 0.149, 0.0961], ["H", "8g", 0.0512, 0.3611, 0.1517], ["H", "8g", 0.0585, 0.7046, 0.2355], ["H", "8g", 0.0699, 0.1353, 0.9028], ["H", "8g", 0.0908, 0.3752, 0.3453], ["H", "8g", 0.095, 0.8087, 0.0143], ["Mn", "2b", 0, 0, 0.5], ["Sn", "8g", 0.0829, 0.3117, 0.6567], ["C", "8g", 0.0361, 0.6182, 0.1934], ["C", "8g", 0.0549, 0.8887, 0.0562], ["Se", "4f", 0, 0.5, 0.5547], ["Se", "8g", 0.1101, 0.7832, 0.7485], ["Se", "8g", 0.1293, 0.8069, 0.4292]], "relaxed_in": "r²SCAN+rVV10", "starting_structure": "a measured one from the Crystallography Open Database"}, "ground_state": {"method": "r²SCAN+rVV10", "program": "dft", "energy_above_hull_meV_per_atom": 66, "magnetic_order": "antiferromagnetic"}, "notes_on_the_results": {"notes": ["In the calculated order, spins are opposed in all of the Mn–Mn pairs at 9.84 Å and in half at 10.35 Å. The real crystal's pattern can be another.", "Spin–orbit coupling is added to the collinear state by second variation. In r²SCAN the spin moments within atomic spheres are Mn ±4.28 μB. Without spin–orbit coupling, and on a rough k-mesh, the gap is about 1.4 eV.", "The spins come out lying in the plane at right angles to c. Along c they cost 0.127 meV per magnetic atom more, so K = −0.0274 MJ/m³, to within about 0.0001 from the k-points and their smearing. In our tests on insulators semilocal functionals have missed by as much as this K, so which direction is easiest is in some doubt. The order has less symmetry than the crystal, and this is for the domain whose spins are reversed by the shortest step along [1 −1 1] and kept by that along [111].", "In meV per magnetic atom, the energy along [0.70 1 0] less that along c is made of −0.127 from spin–orbit coupling in second variation and +0.000 from the dipolar fields between the atoms (without a sample's shape). Half the change in each element's spin–orbit energy is N +0.000, H +0.000, Mn −0.082, Sn −0.019, C +0.000, Se −0.023. That splits what two elements cause together equally between them, and would add up to the first part if second order were exact.", "Orbital moments are means over a site's atoms, projected on orthogonalised (Löwdin) atomic orbitals, in second variation, and positive where parallel to the atom's spin.", "The dipolar part is summed over the spin density of the run without spin–orbit coupling. It leaves out each atom's field on itself, taking an atom to be all the points that lie nearest to it. With touching spheres as the atoms, it would be +0.006 meV per magnetic atom, in place of +0.000.", "In its projected form, r²SCAN sees the spin density only along the direction that is being tested, so a tilt of the spins away from that direction has no exchange field.", "The finest k-mesh has 64 points, with a smearing of 0.05 eV. The directions are compared by their free energies at that smearing. The PAW data and the cutoff, of 561 eV, are the defaults of the DFT code.", "The remaining notes are on the crystal's structure and ground state.", "The spins lie 9.8 Å or more apart and hardly couple, so they would be paramagnetic at all but the lowest temperatures."]}, "run_times": {"this_property": ["r²SCAN single point (98 atoms, 8 k-points, spin-polarised): 36 s on 16 vCPUs (Intel Xeon).", "NumPy and SciPy, dipolar sum over the spin density: 71 s on 16 vCPUs (Intel Xeon).", "r²SCAN single point with force-theorem magnetic anisotropy, continued from the converged state, 2 runs (98 atoms, 8 k-points, spin-polarised): 4.2 min and 8.7 min (64-point k-mesh for the non-self-consistent bands) on 16 vCPUs (Intel Xeon).", "Together these used 3.9 vCPU-hours."]}}